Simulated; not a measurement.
{"formula": "Fe10OF19", "space_group": "P1", "property": "Mössbauer parameters", "of": {"nucleus": "57Fe"}, "method": {"name": "r²SCAN", "program": "dft", "known_error": ""}, "notes": ["The parameters are for atoms at rest. Velocities are for the γ ray of 14.41 keV. They are calculated without the U, on the structure and in the magnetic order that r²SCAN+U gave. The splitting has the sign of eQVzz, for the excited level's tabulated quadrupole moment Q of +160 mb (Stone, IAEA, INDC(NDS)-0833, 2021). A site's number counts its element's sites in the structure's order.", "The isomer shift is against α-iron, at room temperature, from the density at the nucleus by a straight line that is fitted to the measured shifts of 37 sites. It puts iron(III) oxides about 0.1 mm/s too high, and high-spin iron(II) salts as much too low. A negative field opposes the moment. The field isn't given as a value for a crystal with a gap, or with O, S, F, Cl or Br, since in high-spin iron(III) salts the functional gives only about 55% of the measured one, and in high-spin iron(II) salts the orbital and dipolar parts, which are left out, can cancel most of it.", "The gradients are those of the magnetic state, whose order, uneven filling of the orbitals or slight distortion can give a site a gradient or an asymmetry that the structure's symmetry forbids.", "The remaining notes are on the crystal's structure and ground state.", "In our tests on five chlorides and bromides, the gap in r²SCAN with a U was up to 1.5 eV too narrow. We have tested no fluoride, whose gap may be several eV too narrow.", "r²SCAN+U can choose the wrong magnetic order, or give one to a crystal that really has none."], "caution": "Some of these results are doubtful; see the notes after them.", "values": {"sites": {"Fe1": {"isomer_shift_mm_per_s": 0.74, "quadrupole_splitting_mm_per_s": 0.57, "Vzz_1e21_V_per_m2": 3.38, "asymmetry": 0.36, "Vzz_axis": "at 78° to its shortest bond (to O)", "contact_hyperfine_field_T": null, "spin_moment_in_atomic_sphere_μB": 3.59}, "Fe2": {"isomer_shift_mm_per_s": 1.15, "quadrupole_splitting_mm_per_s": 2.61, "Vzz_1e21_V_per_m2": 14.9, "asymmetry": 0.56, "Vzz_axis": "towards a neighbouring F", "contact_hyperfine_field_T": null, "spin_moment_in_atomic_sphere_μB": 3.43}, "Fe3": {"isomer_shift_mm_per_s": 1.11, "quadrupole_splitting_mm_per_s": 1.45, "Vzz_1e21_V_per_m2": 8.59, "asymmetry": 0.3, "Vzz_axis": "along its bonds to F and O", "contact_hyperfine_field_T": null, "spin_moment_in_atomic_sphere_μB": 3.37}, "Fe4": {"isomer_shift_mm_per_s": 1.25, "quadrupole_splitting_mm_per_s": 2.56, "Vzz_1e21_V_per_m2": 15.2, "asymmetry": 0.22, "Vzz_axis": "towards a neighbouring F", "contact_hyperfine_field_T": null, "spin_moment_in_atomic_sphere_μB": 3.43}, "Fe5": {"isomer_shift_mm_per_s": 1.25, "quadrupole_splitting_mm_per_s": 2.52, "Vzz_1e21_V_per_m2": 15.0, "asymmetry": 0.27, "Vzz_axis": "towards a neighbouring F", "contact_hyperfine_field_T": null, "spin_moment_in_atomic_sphere_μB": 3.41}, "Fe6": {"isomer_shift_mm_per_s": 1.25, "quadrupole_splitting_mm_per_s": 2.76, "Vzz_1e21_V_per_m2": 16.4, "asymmetry": 0.23, "Vzz_axis": "towards a neighbouring F", "contact_hyperfine_field_T": null, "spin_moment_in_atomic_sphere_μB": 3.44}, "Fe7": {"isomer_shift_mm_per_s": 1.24, "quadrupole_splitting_mm_per_s": 2.74, "Vzz_1e21_V_per_m2": 16.3, "asymmetry": 0.23, "Vzz_axis": "towards a neighbouring F", "contact_hyperfine_field_T": null, "spin_moment_in_atomic_sphere_μB": 3.43}, "Fe8": {"isomer_shift_mm_per_s": 1.25, "quadrupole_splitting_mm_per_s": 2.61, "Vzz_1e21_V_per_m2": 15.5, "asymmetry": 0.3, "Vzz_axis": "towards a neighbouring F", "contact_hyperfine_field_T": null, "spin_moment_in_atomic_sphere_μB": 3.42}, "Fe9": {"isomer_shift_mm_per_s": 1.25, "quadrupole_splitting_mm_per_s": 2.58, "Vzz_1e21_V_per_m2": 15.3, "asymmetry": 0.28, "Vzz_axis": "towards a neighbouring F", "contact_hyperfine_field_T": null, "spin_moment_in_atomic_sphere_μB": 3.42}, "Fe10": {"isomer_shift_mm_per_s": 1.25, "quadrupole_splitting_mm_per_s": 2.53, "Vzz_1e21_V_per_m2": 14.9, "asymmetry": 0.37, "Vzz_axis": "towards a neighbouring F", "contact_hyperfine_field_T": null, "spin_moment_in_atomic_sphere_μB": 3.42}}, "mean_isomer_shift_mm_per_s": 1.18}, "structure": {"cell": {"a": 4.703, "b": 8.066, "c": 9.961, "alpha": 73.79, "beta": 89.63, "gamma": 89.74}, "sites": [["Fe", "1a", 0, 0, 0], ["Fe", "1a", -0.0054, 0.3764, 0.8127], ["Fe", "1a", 0.4624, 0.0919, 0.724], ["Fe", "1a", 0.4714, 0.2897, 0.1187], ["Fe", "1a", 0.4784, 0.491, 0.5146], ["Fe", "1a", 0.4808, 0.8925, 0.3155], ["Fe", "1a", 0.4836, 0.6859, 0.9125], ["Fe", "1a", 0.9742, 0.79, 0.6178], ["Fe", "1a", 0.973, 0.1902, 0.4202], ["Fe", "1a", 0.9761, 0.5969, 0.2134], ["O", "1a", 0.1757, 0.1376, 0.8478], ["F", "1a", 0.174, 0.9496, 0.436], ["F", "1a", 0.1711, 0.3526, 0.2368], ["F", "1a", 0.1779, 0.55, 0.6336], ["F", "1a", 0.1807, 0.7636, 0.0307], ["F", "1a", 0.2621, 0.0484, 0.1402], ["F", "1a", 0.2823, 0.654, 0.33], ["F", "1a", 0.2713, 0.45, 0.9395], ["F", "1a", 0.2793, 0.2505, 0.535], ["F", "1a", 0.2842, 0.8432, 0.7348], ["F", "1a", 0.6779, 0.3326, 0.6946], ["F", "1a", 0.6889, 0.9215, 0.9008], ["F", "1a", 0.6711, 0.1331, 0.2995], ["F", "1a", 0.6763, 0.532, 0.0964], ["F", "1a", 0.6806, 0.7322, 0.493], ["F", "1a", 0.7707, 0.0301, 0.6011], ["F", "1a", 0.7704, 0.2111, 1.0065], ["F", "1a", 0.7803, 0.4359, 0.3931], ["F", "1a", 0.7848, 0.6203, 0.7969], ["F", "1a", 0.784, 0.8471, 0.1834]], "relaxed_in": "r²SCAN+U (U = 2.5 eV on Fe)", "starting_structure": "a calculated one from the Materials Project"}, "ground_state": {"method": "r²SCAN+U", "program": "dft", "energy_above_hull_meV_per_atom": 14, "magnetic_order": "antiferromagnetic"}, "notes_on_the_results": {"notes": ["At Fe1 the calculation gives a contact hyperfine field of −25.0 T.", "At Fe2 the calculation gives a contact hyperfine field of −29.9 T.", "At Fe3 the calculation gives a contact hyperfine field of −25.4 T.", "At Fe4 the calculation gives a contact hyperfine field of −30.1 T.", "At Fe5 the calculation gives a contact hyperfine field of −31.0 T.", "At Fe6 the calculation gives a contact hyperfine field of −32.7 T.", "At Fe7 the calculation gives a contact hyperfine field of −32.6 T.", "At Fe8 the calculation gives a contact hyperfine field of −32.8 T.", "At Fe9 the calculation gives a contact hyperfine field of −31.2 T.", "At Fe10 the calculation gives a contact hyperfine field of −31.3 T.", "By Löwdin's projections, Fe6's d orbitals hold 6.20 electrons, and dxy + dx²−y² − (dxz + dyz)/2 − dz² is +0.86, with z along the axis of Vzz; Fe7's d orbitals hold 6.20 electrons, and dxy + dx²−y² − (dxz + dyz)/2 − dz² is +0.85, with z along the axis of Vzz; Fe8's d orbitals hold 6.21 electrons, and dxy + dx²−y² − (dxz + dyz)/2 − dz² is +0.86, with z along the axis of Vzz. These counts move charge from anions to cations, so they compare only between sites with like neighbours, and to about 0.03 electron. A positive imbalance makes Vzz more positive, but uneven p orbitals, which aren't counted, often outweigh it.", "By the DFT code in r²SCAN the crystal is a metal, with moments of up to 3.59 μB, so these values are of another state than the DFT code's in r²SCAN+U.", "The remaining notes are on the crystal's structure and ground state.", "The electrons with a U may settle in several states, and this is the lowest that a search found in this cell."]}, "run_times": {"this_property": ["r²SCAN single point, 3 runs (60 atoms, spin-polarised): from 7.6 min (16 k-points) to 4.4 h (144 k-points) on 16 vCPUs (Intel Xeon), summing to 7.8 h.", "r²SCAN single point with electric field gradients (60 atoms, 162 k-points, spin-polarised): 21 min on 32 vCPUs (AMD EPYC).", "r²SCAN single point with electric field gradients (60 atoms, 80 k-points, spin-polarised): 88 min on 16 vCPUs (Intel Xeon).", "Together these used 160 vCPU-hours."]}}